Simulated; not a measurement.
{"formula": "Tl2BiInCl6", "space_group": "R3", "property": "relaxed structure and formation energy", "method": {"name": "r²SCAN+rVV10", "program": "dft"}, "notes": ["A learned potential took the relaxation's first steps, and DFT finished it. No distortion of lower symmetry was looked for, except any that an order of spins or orbitals brings, so the crystal may be unstable against one.", "The values with spin–orbit coupling rest on a further run, with no atom moved. All the others leave it out. In our tests on four compounds of Pb, formation energies lay 0.12 eV per atom below measured enthalpies on average without the coupling, and 0.03 below with it.", "The hull is built from a list of measured and predicted phases of these elements, in the same method. Most of those were relaxed by a learned potential and then loosely by DFT, which in a few left the potential's cell as it was.", "Without spin–orbit coupling, which lowers free atoms of Tl, Pb, Bi and Po, the cohesive energy is too high.", "A label such as Tl1 counts that element's sites, in the structure's order.", "Our list of phases has no other structure of this formula, so none was compared.", "Without spin–orbit coupling, the gap in r²SCAN+rVV10 of a compound of Pb, Bi or Po can be far wider than the real one, as it is in PbTe and Bi₂Te₃.", "With spin–orbit coupling a gap in r²SCAN+rVV10 is usually too narrow, so it needn't be nearer the real one than the gap without."], "caution": "Some of these results are doubtful; see the notes after them.", "values": {"formation_energy_eV_per_atom": -1.168, "energy_above_hull_meV_per_atom": 100, "cohesive_energy_eV_per_atom": 2.95, "band_gap_eV": 2.31, "gap_is_direct": false, "least_direct_gap_eV": 2.77, "density_g_per_cm3": 5.14, "volume_Å3_per_atom": 30.55, "magnetic_order": "none", "formation_energy_with_spin_orbit_eV_per_atom": -1.088, "band_gap_with_spin_orbit_eV": 1.65, "least_direct_gap_with_spin_orbit_eV": 1.69, "dimensions_of_bonding": 3, "is_polar": true, "nearest_neighbours_Å": {"Bi–Cl": 2.65, "In–Cl": 3.02, "Tl–Cl": 3.18}, "neighbours": {"Tl1": "6 Cl (3 at 3.18 and 3 at 3.32 Å)", "Tl2": "6 Cl (3 at 3.22 and 3 at 3.23 Å) and 1 In at 3.67 Å", "Bi": "6 Cl (3 at 2.65 and 3 at 2.80 Å) [BiCl₆ octahedron, angles 82 to 101°]", "In": "6 Cl (3 at 3.02 and 3 at 3.05 Å) and 1 Tl at 3.67 Å", "Cl1": "1 Bi at 2.80 Å, 1 In at 3.02 Å and 2 Tl at 3.22 and 3.32 Å", "Cl2": "1 Bi at 2.65 Å, 1 In at 3.05 Å and 2 Tl at 3.18 and 3.23 Å"}, "lowest_mixture_of_other_formulas": [{"formula": "Tl3InCl6", "space_group": "P4_2/m", "share_of_atoms": 0.444, "formation_energy_eV_per_atom": -1.358, "structure_is_by_analogy": true}, {"formula": "Tl2BiCl5", "space_group": "Pnma", "share_of_atoms": 0.267, "formation_energy_eV_per_atom": -1.276, "structure_is_from": "Alexandria"}, {"formula": "InCl3", "space_group": "C2/m", "share_of_atoms": 0.222, "formation_energy_eV_per_atom": -1.461, "structure_is_by_analogy": true}, {"formula": "Bi", "share_of_atoms": 0.067}], "energy_above_that_mixture_meV_per_atom": 100}, "structure": {"cell": {"a": 8.033, "c": 16.4}, "sites": [["Tl", "3a", 0, 0, 0], ["Tl", "3a", 0, 0, 0.4737], ["Bi", "3a", 0, 0, 0.7281], ["In", "3a", 0, 0, 0.2496], ["Cl", "9b", -0.0058, 0.3982, 0.4723], ["Cl", "9b", 0.0847, 0.6798, 0.2922]], "relaxed_in": "r²SCAN+rVV10", "before_relaxation": {"source": "a calculated one from the Alexandria database", "space_group": "R3", "cell": {"a": 7.862, "c": 20.094}, "sites": [["Tl", "3a", 0, 0, 0], ["Tl", "3a", 0, 0, 0.4933], ["Bi", "3a", 0, 0, 0.7034], ["In", "3a", 0, 0, 0.2098], ["Cl", "9b", 0.0115, 0.4052, 0.4425], ["Cl", "9b", 0.0823, 0.7062, 0.2846]]}}, "notes_on_the_results": {"notes": ["The crystal's relaxation moved far from the starting structure.", "Through its 6 Cl, Tl1 shares a face with 1 In, edges with 3 Bi, and corners with 6 Tl (Tl–Cl–Tl 105 to 122°) and 3 In. Through its 6 Cl, Tl2 shares a face with 1 Bi, edges with 3 In, and corners with 6 Tl (Tl–Cl–Tl 105 to 122°) and 3 Bi. Through its 6 Cl, Bi shares a face with 1 Tl, edges with 3 Tl, and corners with 3 Tl and 6 In. Through its 6 Cl, In shares a face with 1 Tl, edges with 3 Tl, and corners with 3 Tl and 6 Bi.", "The formation energy is relative to hcp Tl, rhombohedral Bi, fcc In and Cl₂ molecules.", "No moments survive from a start with parallel spins.", "The band gap is indirect, from Γ to the zone-boundary point k = (0, 0, 1.5). The least direct gap lies at the zone-boundary point k = (0, 0, 1.5). Here k is in the reciprocal axes of the conventional cell."], "on_the_method": {"known_error": "On compounds with a large volume per atom in our tests, it missed measured formation enthalpies by 0.06 eV per atom and volumes by 1.7% on average. Its competing phases and elements may have used any of our builds. Put on one zero, their energies agreed within 0.13 meV per atom in nine of ten, but about one magnetic run in fifty ended in another state."}}, "run_times": {"relaxation_and_ground_state": ["The learned potential PET-MAD, first guess at the structure, which DFT may not use (10 atoms): 12 s on 4 vCPUs (AMD EPYC).", "r²SCAN+rVV10 single point, 2 runs (10 atoms, 3×3×3 k-mesh): 10 s and 21 s (spin-polarised) on 4 vCPUs (Intel Xeon).", "r²SCAN+rVV10 relaxation (10 atoms, 3×3×3 k-mesh, 11 steps): 30 s on 4 vCPUs (Intel Xeon).", "r²SCAN+rVV10 relaxation, 2 runs (10 atoms, 2 steps): 5 s (50 k-points) and 18 s (162 k-points) on 16 vCPUs.", "r²SCAN+rVV10 single point with band energies (10 atoms, 50 k-points, bands at 46 k-points): 8 s on 16 vCPUs (Intel Xeon).", "r²SCAN+rVV10 single point with band energies, 2 runs (10 atoms, 50 k-points): 13 s (bands at 7 k-points) and 22 s (bands at 15 k-points) on 4 vCPUs (Intel Xeon).", "r²SCAN+rVV10+SOC single point with band energies, 2 runs (10 atoms, 3×3×3 k-mesh): 6 s (with a search for the band edges over many further k-points) and 13 s (bands at 9 k-points) on 16 vCPUs.", "Together these used 21 vCPU-minutes."]}}